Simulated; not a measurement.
{"formula": "C3H15Cl3MnNO3P", "space_group": "P2_1", "property": "band gap", "method": {"name": "HSE06, without phonons or spin–orbit coupling", "program": "dft"}, "notes": ["The least direct gap is taken within one spin.", "Excitations within a partly filled d shell can absorb light far below this gap.", "Coordinates of k are in the reciprocal axes of the conventional cell.", "The remaining notes are on the crystal's structure and ground state.", "r²SCAN+rVV10 can choose the wrong magnetic order, or give one to a crystal that really has none."], "caution": "The crystal's structure or ground state is in some doubt; see the notes after the results.", "values": {"band_gap_eV": 5.35, "gap_type": "indirect, but nearly direct", "valence_top_at": "zone-boundary point k = (0, 0, 0.5)", "conduction_bottom_at": "Γ", "least_direct_gap_eV": 5.36, "least_direct_gap_at": "Γ"}, "structure": {"cell": {"a": 6.244, "b": 10.525, "c": 8.45, "beta": 98.76}, "sites": [["N", "2a", 0.1025, -0.0058, 0.4035], ["H", "2a", 0.0014, 0.9843, 0.2957], ["H", "2a", 0.024, 0.0483, 0.4793], ["H", "2a", 0.1251, 0.9027, 0.4479], ["H", "2a", 0.1165, 0.2971, 0.4461], ["H", "2a", 0.1903, 0.8929, -0.0057], ["H", "2a", 0.2152, 0.4053, 0.3104], ["H", "2a", 0.2392, 0.4922, 0.0096], ["H", "2a", 0.3601, 0.8335, 0.1255], ["H", "2a", 0.3332, 0.6957, 0.7217], ["H", "2a", 0.3984, 0.3291, 0.4666], ["H", "2a", 0.3942, 0.5508, 0.1527], ["H", "2a", 0.4055, 0.977, 0.3274], ["H", "2a", 0.4042, 0.0739, 0.4995], ["H", "2a", 0.4563, 0.6295, 0.9087], ["H", "2a", 0.4619, 0.7964, 0.8756], ["Mn", "2a", 0.0089, 0.1854, 0.8687], ["C", "2a", 0.2499, 0.3188, 0.3808], ["C", "2a", 0.3151, 0.049, 0.3824], ["C", "2a", 0.4675, 0.7033, 0.8202], ["P", "2a", 0.2814, 0.1883, 0.2519], ["O", "2a", 0.089, 0.1684, 0.1222], ["O", "2a", 0.2043, 0.8471, 0.0962], ["O", "2a", 0.2419, 0.546, 0.1045], ["Cl", "2a", 0.1898, 0.6956, 0.4193], ["Cl", "2a", 0.2537, 0.0158, 0.7949], ["Cl", "2a", 0.2832, 0.3585, 0.8253]], "relaxed_in": "r²SCAN+rVV10", "starting_structure": "a measured one from the Crystallography Open Database"}, "ground_state": {"method": "r²SCAN+rVV10", "program": "dft", "energy_above_hull_meV_per_atom": 58, "band_gap_eV": 3.83, "magnetic_order": "ferromagnetic", "kind_of_order_is_decided_in_this_method": false}, "notes_on_the_results": {"notes": ["Both edges belong to the majority spin.", "The remaining notes are on the crystal's structure and ground state.", "The magnetic order is undecided, since the lowest states are too close to rank with confidence.", "The gap depends on the order: in r²SCAN+rVV10 and on the same k-points, another state, with opposed spins and no net moment, has a gap that is 0.12 eV wider."], "on_the_method": {"known_error": "We have no test on such salts of divalent manganese, and in our tests on ten ionic halides without moments, to which it gave 4 to 6 eV, HSE06 was 1.1 to 2.6 eV narrower than the measured band gap."}}, "run_times": {"this_property": ["HSE06 single point with band energies (54 atoms, 12 k-points, bands at 6 k-points, spin-polarised): 75 s on 16 vCPUs (AMD EPYC)."]}}